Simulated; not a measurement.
{"formula": "Bi2Te2O5(TeO3)2", "space_group": "P2_1/c", "property": "point defect", "of": {"defect": "C on O's site", "site": ["O", "4e", 0.2439, 0.169, 0.3925]}, "method": {"name": "HSE06 supercell at one k-point, with the atoms held where r²SCAN left them after a search in PBEsol, and corrected for its size", "program": "VASP 6.6.1, with our DFT code for the band gap and the permittivities, and pydefect 0.10.1 for the correction", "known_error": "Only two deep acceptors' levels were checked, which were 0.06 and 0.13 eV deeper than measured."}, "notes": ["In such a compound of Bi, HSE06's gap may be too wide as well as too narrow, and the levels' depths err with it.", "The remaining notes are on the crystal's structure and ground state.", "Without spin–orbit coupling, the gap in r²SCAN of a compound of Pb, Bi or Po can be far wider than the real one, as it is in PbTe and Bi₂Te₃.", "With spin–orbit coupling a gap in r²SCAN is usually too narrow, so it needn't be nearer the real one than the gap without."], "caution": "Some of these results are doubtful; see the notes after them.", "structure": {"cell": {"a": 7.019, "b": 8.015, "c": 19.64, "beta": 105.76}, "sites": [["Bi", "4e", 0.143, 0.1183, 0.0778], ["Bi", "4e", 0.347, 0.6106, 0.915], ["Te", "4e", 0.0351, 0.1643, 0.2542], ["Te", "4e", 0.1827, 0.6431, 0.0722], ["Te", "4e", 0.3395, 0.1197, 0.926], ["Te", "4e", 0.4874, 0.0846, 0.7424], ["O", "4e", 0.0571, 0.6762, 0.9702], ["O", "4e", 0.0637, 0.6466, 0.3444], ["O", "4e", 0.0991, 0.0717, 0.958], ["O", "4e", 0.2062, 0.5226, 0.7666], ["O", "4e", 0.2077, 0.154, 0.7493], ["O", "4e", 0.2439, 0.169, 0.3925], ["O", "4e", 0.321, 0.6544, 0.5836], ["O", "4e", 0.3673, 0.519, 0.0373], ["O", "4e", 0.3856, 0.6033, 0.1885], ["O", "4e", 0.4616, 0.1724, 0.0218], ["O", "4e", 0.4765, 0.224, 0.6649]], "relaxed_in": "r²SCAN", "starting_structure": "a measured one from the Crystallography Open Database"}, "values": {"host_band_gap_eV": 4.07, "stable_charges": null, "transition_levels": [{"charges": "+4/+3", "above_valence_band_eV": 1.81, "below_conduction_band_eV": 2.25}, {"charges": "+3/+2", "above_valence_band_eV": 2.06, "below_conduction_band_eV": 2.01}, {"charges": "+2/-2", "above_valence_band_eV": null, "below_conduction_band_eV": null}]}, "ground_state": {"method": "r²SCAN", "program": "our DFT code", "energy_above_hull_meV_per_atom": 0, "magnetic_order": "none"}, "notes_on_the_results": {"notes": ["Charges from +4 to −2 were calculated, in a supercell of 136 atoms whose images lie 10.7 Å apart. There, at one mean-value k-point, away from Γ, VASP relaxed 22 defect structures with PBEsol, and then, with r²SCAN, the best at each charge that the defect held. A relaxation stops, often at its first step in the second functional, once it is predicted to gain under 4 meV more in the first or 8 meV in the second, and that gain is counted. One that runs out of steps may have up to 50 meV left. The size correction (after Kumagai and Oba) uses a static permittivity of 25 to 30 by axis. Of three sites it is on the one that is lowest at a charge of −2, by 0.08 and 0.19 eV in PBEsol. Its other charges were started only there, and on another site its levels may differ. Of the eleven sites that O has, only three were calculated.", "VASP then ran HSE06 on seven of the defect's structures and on the perfect cell, with the atoms held. Those are the states that were stable in r²SCAN or might become so, and the hybrid hasn't tested any other charge. The valence-band top is the perfect cell's highest level, moved by r²SCAN's step from its k-point to the true top, and the gap of 4.1 eV is HSE06's by our DFT code. These values leave out spin–orbit coupling, which narrows the ground state's gap by 0.27 eV.", "The study in r²SCAN has these doubts. The closed shell at a charge of 0 came out unstable beside a stable open one, from whose structure it wasn't started. So a lower form or spin of it may have been missed, and its energy and levels aren't settled. That charge may be the lowest in mid-gap, so the energy there isn't settled. The hybrid ran only on its structures, so a level beside a charge of 0 isn't settled here either.", "As the Fermi level rises through the gap, the defect's charge seems to go from +4 to +3, then +2, then −2. (+4/+3) lies 1.81 eV above the valence-band top and 2.25 eV below the conduction-band bottom. (+3/+2) lies 2.06 eV above the valence-band top and 2.01 eV below the conduction-band bottom. (+2/−2) isn't settled, and came out 2.25 eV above the valence-band top and 1.82 eV below the conduction-band bottom. It takes more than one electron at once (negative U), and there the charge +1 lies 0.17 eV higher, 0 lies 0.35 eV higher and −1 lies 0.11 eV higher.", "Counting from the valence-band top, the study from r²SCAN's energies, in the same gap, has (+4/+3) at 1.76 eV; (+3/+2) at 1.97 eV; (+2/−1) at 2.15 eV; (−1/−2) at 2.19 eV. Not all of that study's levels are settled.", "At a charge of −2, it has 2 Te at 1.99 to 2.08 Å and 1 Bi at 2.34 Å, where O had 1 Te at 1.87 Å and 1 Bi at 2.36 Å, and lies 0.4 Å off the site. At a charge of +2, it has 1 O at 1.24 Å and 1 Bi at 2.56 Å, where O had 1 Te at 1.87 Å and 1 Bi at 2.36 Å (of which 1 Te is now 2.22 Å away), and lies 0.5 Å off the site, and one O atom has moved 1.2 Å towards the defect's site. At a charge of +3, with one unpaired electron and 65% of the atoms' spin on one C, one O and one Te, it has 1 O at 1.20 Å, where O had 1 Te at 1.87 Å and 1 Bi at 2.36 Å (of which 1 Bi is now 2.73 Å away and 1 Te is now 2.38 Å away), and lies 0.6 Å off the site, and 2 O atoms have moved 0.9 to 1.2 Å towards the defect's site. At a charge of +4, it has 1 O at 1.16 Å, where O had 1 Te at 1.87 Å and 1 Bi at 2.36 Å (of which 1 Bi is now 3.14 Å away and 1 Te is now 3.00 Å away), and lies 1.2 Å off the site, and one Te atom has moved 1.0 Å away from the defect's site.", "At a charge of +4, HSE06 leaves a force of 1.1 eV/Å, net of any in the perfect cell, on an atom, so that state might gain up to some tenths of an eV by relaxing.", "No charge more positive than +4 was calculated, though it may reach one, so a level may be missing. Only the nearest neighbours are listed, so longer bonds may be left out.", "The remaining notes are on the crystal's structure and ground state.", "The ground state's band edges weren't searched for again with spin–orbit coupling, so its gap with that may be too wide."]}, "run_times": {"this_property": ["Our DFT code, r²SCAN single point (68 atoms, 12 k-points): 15 s on 16 vCPUs (AMD EPYC).", "Our DFT code, HSE06 single point with band energies (68 atoms, 4 k-points, bands at 3 k-points): 6.6 min on 32 vCPUs (AMD EPYC).", "Our DFT code, r²SCAN single point with band energies (68 atoms, 24 k-points, bands at 4 k-points): 29 s on 16 vCPUs (AMD EPYC).", "Our DFT code, r²SCAN DFPT Γ-point phonons, permittivity and Born charges with their ground state (68 atoms, 12 k-points, further k-points of its own for the field's response): 11 min on 16 vCPUs (AMD EPYC).", "Our DFT code, r²SCAN DFPT Γ-point phonons with their ground state (68 atoms, 40 k-points): 42 min on 16 vCPUs (AMD EPYC).", "pydefect, finite-size charge corrections, 31 runs: 2 to 5 s each on 4 vCPUs, summing to 82 s.", "Its runs, timed or not, include those on the perfect crystal, and the semilocal search for the defect's structures."]}}